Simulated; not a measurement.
{"formula": "Mg2MnNb2O8", "space_group": "C2/c", "property": "magnetic ground state among collinear orders", "method": {"name": "r²SCAN+U (U = 1.7 eV on Mn)", "program": "dft", "known_error": "On oxides and halides with a U in our tests, it told rightly whether a magnet has a net moment or is an antiferromagnet in 158 of 184, missed measured ordered moments by 0.3 μB on average, and gave an order to 10 of 11 that really have none. Its competing phases and elements may have used one too. Put on one zero, their energies agreed within 0.13 meV per atom in nine of ten, but about one magnetic run in fifty ended in another state."}, "notes": ["The moments are spins alone, and a site's is that within a sphere whose radius is about 0.4 of its atom's shortest bond.", "In our tests on oxides of divalent Mn or Ni, the gap in r²SCAN with a U was mostly too narrow, by up to 1.8 eV."], "caution": "Some of these results are doubtful; see the notes after them.", "values": {"magnetic_order": "antiferromagnetic", "kind_of_order_is_decided_in_this_method": true, "net_moment_μB_per_formula_unit": 0.0, "site_moments_μB": {"Mn": [4.2, -4.2]}, "list_of_orders": [{"order": "spins opposed in all of the Mn–Mn pairs at 3.24 Å, none at 4.77 Å and half at 10.00 Å", "energy_meV_per_magnetic_atom": -2.2}, {"order": "the ground state's order (spins opposed in all of the Mn–Mn pairs at 3.24 Å, all at 4.77 Å and all at 10.00 Å)", "energy_meV_per_magnetic_atom": -2.1}, {"order": "spins opposed in all of the Mn–Mn pairs at 3.24 Å, all at 4.77 Å and none at 10.00 Å", "energy_meV_per_magnetic_atom": -2.1}, {"order": "spins opposed in half of the Mn–Mn pairs at 3.24 Å, half at 4.77 Å and half at 10.00 Å", "energy_meV_per_magnetic_atom": -1.9}, {"order": "parallel spins", "energy_meV_per_magnetic_atom": 0}]}, "structure": {"cell": {"a": 19.225, "b": 5.977, "c": 5.154, "beta": 90.16}, "sites": [["Mg", "8f", 0.2295, 0.14, 0.2531], ["Mn", "4e", 0, 0.1639, 0.25], ["Nb", "8f", 0.1178, 0.3303, 0.759], ["O", "8f", 0.0609, 0.125, 0.9082], ["O", "8f", 0.0729, 0.3944, 0.4275], ["O", "8f", 0.1885, 0.3945, 0.0439], ["O", "8f", 0.1916, 0.1456, 0.6154]], "relaxed_in": "r²SCAN+U (U = 1.7 eV on Mn)", "starting_structure": "a calculated one from the Materials Project"}, "ground_state": {"method": "r²SCAN+U", "program": "dft", "energy_above_hull_meV_per_atom": 4}, "notes_on_the_results": {"notes": ["By their coarse meshes of k-points, the list's energies can be several meV off.", "Spins are opposed in all of the Mn–Mn pairs at 3.24 Å. The spins form alternating (001) layers, 2.6 Å apart.", "This is the lowest state found from nine collinear starts. The list's distances and energies, per Mn, are from rougher runs with fewer k-points, on the structure relaxed from parallel spins. With the full k-points, and relaxed only where that promised a gain, this state lies 2.1 meV per Mn below parallel spins. Relaxing this order promised next to no gain, so its structure is the one to which the parallel start relaxed. The order that is lowest in the list has no final run to set against this one, so the pattern of the opposed spins is in doubt. The list leaves out further states, from −1.9 up."]}}